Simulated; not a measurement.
{"formula": "Ca2BiGaO6", "space_group": "P2_1/c", "property": "point defect", "of": {"defect": "Ga on Ca's site"}, "method": {"name": "HSE06 supercell at one k-point, with the atoms held where r²SCAN left them after a search in PBEsol, and corrected for its size", "program": "VASP 6.6.1, with our DFT code for the band gap and the permittivities, and pydefect 0.10.1 for the correction"}, "notes": ["Charges from +1 to −1 were calculated, in a supercell of 80 atoms whose images lie 11.0 Å apart. There, at one mean-value k-point, away from Γ, VASP relaxed twelve defect structures with PBEsol, and then, with r²SCAN, the best at each charge that the defect held. A relaxation stops, often at its first step in the second functional, once it is predicted to gain under 4 meV more in the first or 8 meV in the second, and that gain is counted. One that runs out of steps may have up to 50 meV left. The size correction (after Kumagai and Oba) uses a static permittivity of 17 to 24 by axis.", "Only the nearest neighbours are listed, so longer bonds may be left out.", "In such a compound of Bi, HSE06's gap may be too wide as well as too narrow, and the levels' depths err with it.", "The remaining notes are on the crystal's structure and ground state.", "The gap in r²SCAN is typically 20 to 30% too narrow, by our tests."], "caution": "Some of these results are doubtful; see the notes after them.", "values": {"host_band_gap_eV": 2.75, "stable_charges": null, "transition_levels": [{"charges": "+1/-1", "above_valence_band_eV": null, "below_conduction_band_eV": null}]}, "structure": {"cell": {"a": 5.487, "b": 5.65, "c": 9.539, "beta": 124.71}, "sites": [["Ca", "4e", 0.2663, 0.0554, 0.7512], ["Bi", "2a", 0, 0, 0], ["Ga", "2d", 0.5, 0, 0.5], ["O", "4e", 0.1553, 0.0369, 0.2575], ["O", "4e", 0.2585, 0.6955, 0.0529], ["O", "4e", 0.3626, 0.2083, 0.0536]], "relaxed_in": "r²SCAN", "starting_structure": "a calculated one from the Alexandria database"}, "ground_state": {"method": "r²SCAN", "program": "our DFT code", "energy_above_hull_meV_per_atom": 8, "magnetic_order": "none"}, "notes_on_the_results": {"notes": ["VASP then ran HSE06 on two of the defect's structures and on the perfect cell, with the atoms held. Those are the states that were stable in r²SCAN or might become so, and the hybrid hasn't tested any other charge. The valence-band top is the perfect cell's highest level, moved by r²SCAN's step from its k-point to the true top, and the gap of 2.7 eV is HSE06's by our DFT code. These values leave out spin–orbit coupling, which widens the ground state's gap by 0.02 eV.", "As the Fermi level rises through the gap, the defect's charge seems to go from +1 to −1. (+1/−1) isn't settled: at a charge of 0, the search for a trapped electron found only one that has at most a quarter of its orbital on any one atom, and whose depth this method can't give. Such a carrier can still be a small polaron that one atom shares with its neighbours. By r²SCAN or r²SCAN+rVV10, with the self-interaction taken out, most that we examined had over two thirds of their orbital on seven atoms. Whatever that state's energy, the charges +1 and −1 cross 2.65 eV above the valence-band top and 0.10 eV below the conduction-band bottom, so the donor level is at least that deep. The charge of −1 may not be stable at all, since the state at a charge of 0 may lie lower.", "Counting from the valence-band top, the study from r²SCAN's energies, in the same gap, has (+1/−1) unsettled at 2.72 eV.", "At a charge of +1, it has 6 O at 1.98 to 2.22 Å, where Ca had 8 O at 2.33 to 2.80 Å (of which 2 O are now 3.25 to 3.31 Å away), and lies 0.4 Å off the site. At a charge of −1, it has 6 O at 1.94 to 2.20 Å, where Ca had 8 O at 2.33 to 2.80 Å (of which 2 O are now 3.25 to 3.31 Å away), and lies 0.4 Å off the site, and one O atom has moved 0.8 Å towards the defect's site."], "on_the_method": {"known_error": "This sort of defect wasn't checked systematically, but donors' levels deeper than 0.1 eV were 0.3 eV from measured ones on average, and anion vacancies' 0.5 eV."}}, "run_times": {"this_property": ["Our DFT code, r²SCAN single point (20 atoms, 36 k-points): 17 s on 4 vCPUs (Intel Xeon).", "Our DFT code, HSE06 single point with band energies (20 atoms, 40 k-points, bands at 3 k-points): 2.1 min on 16 vCPUs (Intel Xeon).", "Our DFT code, r²SCAN single point with band energies (20 atoms, 72 k-points, bands at 4 k-points): 31 s on 4 vCPUs (Intel Xeon).", "Our DFT code, r²SCAN DFPT Γ-point phonons, permittivity and Born charges with their ground state (20 atoms, 75 k-points, further k-points of its own for the field's response): 2.8 min on 16 vCPUs (Intel Xeon).", "pydefect, finite-size charge corrections, 18 runs: 1 to 3 s each on 4 vCPUs (AMD EPYC), summing to 35 s.", "Its runs, timed or not, include those on the perfect crystal, and the semilocal search for the defect's structures."]}}